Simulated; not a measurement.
{"formula": "La3Ru", "space_group": "Pnma", "property": "relaxed structure and formation energy", "method": {"name": "r²SCAN", "program": "dft", "known_error": "On alloys and other crystals with few anions or none in our tests, it missed measured formation enthalpies by 0.05 eV per atom and volumes by 1.5% on average. Its competing phases and elements may have used one too. Put on one zero, their energies agreed within 0.13 meV per atom in nine of ten, but about one magnetic run in fifty ended in another state."}, "notes": ["The hull is built from a list of measured and predicted phases of these elements, in the same method. Most of those were relaxed by a learned potential and then loosely by DFT, which in a few left the potential's cell as it was.", "In our tests the cohesive energies of 22 transition metals missed by 0.4 eV per atom on average, and a compound carries its elements' errors in proportion.", "The states at the Fermi level are averaged over about 0.1 eV.", "A label such as La1 counts that element's sites, in the structure's order.", "The formation energy is relative to double hcp La and hcp Ru.", "Our list of phases has no other structure of this formula, so none was compared."], "values": {"formation_energy_eV_per_atom": -0.247, "energy_above_hull_meV_per_atom": 25, "cohesive_energy_eV_per_atom": 4.77, "band_gap_eV": 0.0, "states_at_fermi_level_per_eV_per_atom": 1.04, "unenhanced_sommerfeld_coefficient_mJ_per_K2_per_mol_of_atoms": 2.45, "density_g_per_cm3": 6.9, "volume_Å3_per_atom": 31.15, "magnetic_order": "none", "kind_of_order_is_decided_in_this_method": false, "dimensions_of_bonding": 3, "is_polar": false, "nearest_neighbours_Å": {"La–Ru": 2.5}, "neighbours": {"La1": "2 Ru at 2.50 and 3.21 Å (146° apart) and 8 La at 3.69 to 3.98 Å", "La2": "3 Ru (1 at 2.90, 1 at 3.09 and 1 at 3.51 Å, the nearest two 99° apart) and 9 La at 3.53 to 3.91 Å", "Ru": "8 La (1 at 2.50 and 7 at 2.90 to 3.51 Å)"}, "lowest_mixture_of_other_formulas": [{"formula": "La4Ru", "space_group": "I4_1/amd", "share_of_atoms": 0.625, "formation_energy_eV_per_atom": -0.244, "structure_is_from": "Alexandria"}, {"formula": "La2Ru", "space_group": "Pnma", "share_of_atoms": 0.375, "formation_energy_eV_per_atom": -0.319, "structure_is_from": "OQMD"}], "energy_above_that_mixture_meV_per_atom": 25}, "structure": {"cell": {"a": 7.256, "b": 10.032, "c": 6.846}, "sites": [["La", "4c", 0.0735, 0.25, 0.1301], ["La", "8d", 0.1567, 0.0652, 0.672], ["Ru", "4c", 0.3733, 0.25, 0.9517]], "relaxed_in": "r²SCAN", "before_relaxation": {"source": "a calculated one from the Materials Project", "space_group": "Pnma", "cell": {"a": 7.389, "b": 10.142, "c": 6.605}, "sites": [["La", "4c", 0.0507, 0.25, 0.1495], ["La", "8d", 0.1683, 0.0692, 0.6709], ["Ru", "4c", 0.3733, 0.25, 0.9451]]}}, "notes_on_the_results": {"notes": ["DFT reaches this structure both by itself and after a learned potential has taken the relaxation's first steps. No distortion of lower symmetry was looked for, except any that an order of spins or orbitals brings, so the crystal may be unstable against one.", "No lower state came from starting with parallel or opposed spins.", "Without a learned potential's first steps, moments of up to 0.05 μB survive, but gain under 1 meV per atom."]}, "run_times": {"relaxation_and_ground_state": ["r²SCAN single point, 21 runs (16 atoms): from 16 s (72 k-points, light settings) to 7.5 min (72 k-points, spin-polarised, light settings) on 4 vCPUs, summing to 51 min.", "r²SCAN single point, 12 runs (16 atoms, 72 k-points, spin-polarised, light settings): 22 to 96 s each on 16 vCPUs, summing to 9.4 min.", "r²SCAN relaxation, 2 runs (16 atoms): 27 s (90 k-points, 10 steps) and 66 s (36 k-points, spin-polarised, 8 steps) on 16 vCPUs (AMD EPYC).", "r²SCAN relaxation, 2 runs (16 atoms, 90 k-points, 6 steps): 43 s and 11 min (spin-polarised) on 4 vCPUs.", "r²SCAN single point with band energies (16 atoms, 96 k-points, bands at 114 k-points): 4 s on one H100 GPU.", "Together these used 7.1 vCPU-hours and 4 s of an H100."]}}